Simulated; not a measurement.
{"series": "2.69 guests per nm² at the asymmetric 52.2° boundary (3 -4 0)/(2 -11 10) (Σ75) of Mo (bcc)", "what_changes": "the guest", "about": "These values are gathered from the members' own records, and the series may have further members that aren't given here. A pair of members is compared in the methods that have both. The methods disagree on it if two put it in opposite orders, each by more than any stated margin, and it's otherwise too close to tell if one is within that margin. Signs are counted likewise. A percentage is null where the mean size is within the margin. Agreement between methods doesn't show that they're right.", "quantities": [{"quantity": "the added specific resistance at 300 K, in fΩ m²", "methods_and_checks": ["Plane-wave DFT, of one flat boundary in a small repeat, which r²SCAN relaxed from learned potentials' proposals. Clean, it has about 0.94 fΩ m² in r²SCAN. A resistance is from the Landauer transmission, and leaves out the perfect crystals' ballistic one. We found no usable measurement of what a known amount of an impurity adds to a boundary's resistance. On elemental metals' clean boundaries this method missed its lab check, as in earlier studies, since real polycrystals resisted up to several times as much. These energies haven't been compared with measurements."], "members": [{"member": "C", "r²SCAN": 0.074, "PBEsol": 0.064, "LAK": 0.084}, {"member": "Cl", "note": "The host has changed its form, which the added resistance includes. With the guests taken out again, r²SCAN relaxes it to 3.34 eV a repeat above the clean form, where it has 0.975 fΩ m² against the clean form's 0.945.", "r²SCAN": 0.212, "PBEsol": 0.194, "LAK": 0.228}, {"member": "F", "note": "The host has changed its form, which the added resistance includes. With the guests taken out again, r²SCAN relaxes it to 2.63 eV a repeat above the clean form, where it has 0.947 fΩ m² against the clean form's 0.945. Fewer than two of the independent searches ended on a form that r²SCAN puts within 0.03 J/m² of this one, so a lower one may well exist.", "r²SCAN": 0.144, "PBEsol": 0.134, "LAK": 0.157}, {"member": "H", "r²SCAN": 0.025, "PBEsol": 0.025, "LAK": 0.024}, {"member": "N", "r²SCAN": 0.11, "PBEsol": 0.096, "LAK": 0.121}, {"member": "O", "note": "The host has changed its form, which the added resistance includes. With the guests taken out again, r²SCAN relaxes it to 0.39 eV a repeat above the clean form, where it has 0.938 fΩ m² against the clean form's 0.945.", "r²SCAN": 0.106, "PBEsol": 0.09, "LAK": 0.123}, {"member": "S", "r²SCAN": 0.145, "PBEsol": 0.125, "LAK": 0.166}], "agreement": {"margin": 0.01, "all methods": {"on_each_member's_sign": {"agree": 7, "disagree": 0}, "on_each_pair's_order": {"agree": 19, "disagree": 0, "too_close_to_tell": 2}}, "PBEsol against r²SCAN": {"on_each_member's_sign": {"agree": 7, "disagree": 0}, "on_each_pair's_order": {"agree": 19, "disagree": 0, "too_close_to_tell": 2}, "mean_difference": -0.0126, "mean_absolute_difference_as_percent_of_the_mean_size": 10.8, "mean_absolute_difference_in_changes_between_members_as_percent_of_their_mean_size": 11.1}, "LAK against r²SCAN": {"on_each_member's_sign": {"agree": 7, "disagree": 0}, "on_each_pair's_order": {"agree": 19, "disagree": 0, "too_close_to_tell": 2}, "mean_difference": 0.0124, "mean_absolute_difference_as_percent_of_the_mean_size": 10.9, "mean_absolute_difference_in_changes_between_members_as_percent_of_their_mean_size": 11.5}}}, {"quantity": "the segregation energy from the bulk, in eV for each guest, which favours the boundary if negative", "methods_and_checks": ["Plane-wave DFT, of one flat boundary in a small repeat, which r²SCAN relaxed from learned potentials' proposals. Clean, it has about 0.94 fΩ m² in r²SCAN. A resistance is from the Landauer transmission, and leaves out the perfect crystals' ballistic one. We found no usable measurement of what a known amount of an impurity adds to a boundary's resistance. On elemental metals' clean boundaries this method missed its lab check, as in earlier studies, since real polycrystals resisted up to several times as much. These energies haven't been compared with measurements."], "members": [{"member": "C", "r²SCAN": -2.17, "PBEsol": -2.18, "RPBE": -1.95}, {"member": "Cl", "note": "The host has changed its form, which the added resistance includes. With the guests taken out again, r²SCAN relaxes it to 3.34 eV a repeat above the clean form, where it has 0.975 fΩ m² against the clean form's 0.945.", "r²SCAN": -3.2, "PBEsol": -2.72, "RPBE": -2.85}, {"member": "F", "note": "The host has changed its form, which the added resistance includes. With the guests taken out again, r²SCAN relaxes it to 2.63 eV a repeat above the clean form, where it has 0.947 fΩ m² against the clean form's 0.945. Fewer than two of the independent searches ended on a form that r²SCAN puts within 0.03 J/m² of this one, so a lower one may well exist.", "r²SCAN": -3.48, "PBEsol": -3.32, "RPBE": -3.21}, {"member": "H", "r²SCAN": -0.88, "PBEsol": -0.91, "RPBE": -0.83}, {"member": "N", "r²SCAN": -2.05, "PBEsol": -2.04, "RPBE": -1.89}, {"member": "O", "note": "The host has changed its form, which the added resistance includes. With the guests taken out again, r²SCAN relaxes it to 0.39 eV a repeat above the clean form, where it has 0.938 fΩ m² against the clean form's 0.945.", "r²SCAN": -2.73, "PBEsol": -2.68, "RPBE": -2.58}, {"member": "S", "r²SCAN": -2.98, "PBEsol": -2.69, "RPBE": -2.63}], "agreement": {"margin": 0.1, "all methods": {"on_each_member's_sign": {"agree": 7, "disagree": 0}, "on_each_pair's_order": {"agree": 17, "disagree": 0, "too_close_to_tell": 4}}, "PBEsol against r²SCAN": {"on_each_member's_sign": {"agree": 7, "disagree": 0}, "on_each_pair's_order": {"agree": 18, "disagree": 0, "too_close_to_tell": 3}, "mean_difference": 0.136, "mean_absolute_difference_as_percent_of_the_mean_size": 5.9, "mean_absolute_difference_in_changes_between_members_as_percent_of_their_mean_size": 20.9}, "RPBE against r²SCAN": {"on_each_member's_sign": {"agree": 7, "disagree": 0}, "on_each_pair's_order": {"agree": 19, "disagree": 0, "too_close_to_tell": 2}, "mean_difference": 0.221, "mean_absolute_difference_as_percent_of_the_mean_size": 8.9, "mean_absolute_difference_in_changes_between_members_as_percent_of_their_mean_size": 12.9}}}]}